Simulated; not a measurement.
{"formula": "Ba2LaAg5Se6", "space_group": "C2/m", "property": "Seebeck coefficient against doping and temperature", "of": {"carriers": "electrons"}, "method": {"name": "Boltzmann equation at a constant relaxation time, on r²SCAN's bands with spin–orbit coupling and without rVV10", "program": "The DFT code and BoltzTraP2 26.3.1", "known_error": "In our only tests with gaps over 1 eV in r²SCAN, on three oxides and TiCoSb, whose gaps reach 2.2 eV, it fell short of all 14 measured coefficients, typically by a third. Our checks add no k-points between the lines that a note describes, so a value can occasionally be off by several times what they show, above all where many bands cross near an edge, as in a supercell."}, "notes": ["Each mass is that of one parabolic band with as many electrons and the same conductivity or Seebeck coefficient.", "While one sign of carrier conducts, the coefficient depends on how the relaxation time changes with energy, and not on its length. The second set of values has scattering in proportion to the density of states, which in doped crystals missed measurements by more, nearly always falling short, and sometimes had the wrong sign.", "The highest power factor is sought among the dopings of 10¹⁷ to 10²¹ per cm³ that give the coefficient the carriers' own sign, and leave the Fermi level within 0.5 eV of the gap.", "Doping only moves the Fermi level in the static crystal's bands, which is crude at 10²¹ per cm³. Phonon drag and polarons are left out, and whether the crystal can be so doped or so heated isn't calculated.", "The remaining notes are on the crystal's structure and ground state.", "r²SCAN+rVV10 puts Cu's and Ag's filled d levels too high, so such a compound's gap is typically 0.6 to 1.1 eV too narrow, and can close."], "caution": "Some of these results are doubtful; see the notes after them.", "values": {"net_doping_per_cm3": [1e+18, 1e+19, 1e+20, 1e+21], "seebeck_coefficient_microvolt_per_K": {"300 K": [-503, -306, -119, -17], "600 K": [-575, -377, -184, -44], "900 K": [-618, -420, -225, -68]}, "seebeck_coefficient_with_scattering_by_density_of_states_microvolt_per_K": {"300 K": [-476, -282, -108, 9], "600 K": [-553, -355, -162, 7], "900 K": [-588, -390, -193, -6]}, "seebeck_coefficient_by_axis_microvolt_per_K": {"best conducting": {"300 K": [-506, -309, -120, -19], "600 K": [-574, -376, -181, -40], "900 K": [-615, -417, -221, -60]}, "second": {"300 K": [-500, -303, -118, -3], "600 K": [-571, -373, -179, -29], "900 K": [-610, -412, -216, -55]}, "third": {"300 K": [-478, -284, -132, -40], "600 K": [-642, -447, -273, -95], "900 K": [-722, -525, -330, -132]}}, "conductivity_over_relaxation_time_1e18_per_ohm_m_s": {"300 K": [0.037, 0.36, 3.5, 26], "600 K": [0.035, 0.34, 3.4, 26], "900 K": [0.033, 0.33, 3.2, 24]}, "conductivity_over_relaxation_time_by_axis_1e18_per_ohm_m_s": {"best conducting": {"300 K": [0.068, 0.68, 6.6, 50], "600 K": [0.065, 0.65, 6.3, 47], "900 K": [0.061, 0.61, 5.9, 43]}, "second": {"300 K": [0.039, 0.39, 3.6, 21], "600 K": [0.036, 0.36, 3.5, 21], "900 K": [0.033, 0.33, 3.2, 21]}, "third": {"300 K": [0.0027, 0.026, 0.2, 9.1], "600 K": [0.0029, 0.029, 0.31, 9.3], "900 K": [0.0042, 0.042, 0.46, 9.2]}}, "undoped_seebeck_coefficient_microvolt_per_K": {"900 K": -340}, "undoped_seebeck_coefficient_with_scattering_by_density_of_states_microvolt_per_K": {"900 K": -486}, "undoped_seebeck_coefficient_by_axis_microvolt_per_K": {"best conducting": {"900 K": -304}, "second": {"900 K": -567}, "third": {"900 K": 232}}, "undoped_conductivity_over_relaxation_time_1e18_per_ohm_m_s": {"900 K": 0.00049}, "undoped_conductivity_over_relaxation_time_by_axis_1e18_per_ohm_m_s": {"best conducting": {"900 K": 0.00094}, "second": {"900 K": 0.00043}, "third": {"900 K": 0.00011}}, "undoped_carriers_of_each_sign_per_cm3": {"900 K": 1e+16}, "fermi_level_above_the_conduction_band_bottom_eV": {"300 K": [-0.09, -0.03, 0.06, 0.38], "600 K": [-0.23, -0.11, 0.03, 0.36], "900 K": [-0.39, -0.2, -0.01, 0.34]}, "conductivity_mass_in_electron_masses": {"300 K": [0.77, 0.77, 0.81, 1.1], "600 K": [0.82, 0.82, 0.84, 1.1], "900 K": [0.86, 0.86, 0.88, 1.2]}, "seebeck_mass_in_electron_masses": {"300 K": [1.1, 1.1, 0.96, 0.58], "600 K": [0.94, 0.94, 0.9, 0.73], "900 K": [0.88, 0.87, 0.85, 0.77]}, "highest_power_factor_over_relaxation_time_1e10_W_per_m_K2_s": {"300 K": 5.3, "600 K": 12, "900 K": 18}, "doping_at_that_power_factor_per_cm3": {"300 K": 6e+19, "600 K": 1e+20, "900 K": 2e+20}, "seebeck_coefficient_at_that_power_factor_microvolt_per_K": {"300 K": -164, "600 K": -159, "900 K": -163}, "gap_of_these_bands_eV": 1.51}, "structure": {"cell": {"a": 14.328, "b": 4.417, "c": 11.49, "beta": 92.95}, "sites": [["Ag", "2a", 0, 0, 0], ["Ag", "4i", 0.0253, 0, 0.2529], ["Ag", "4i", 0.3668, 0, 0.0318], ["Ba", "4i", 0.2484, 0, 0.7136], ["La", "2d", 0, 0.5, 0.5], ["Se", "4i", 0.1366, 0, 0.449], ["Se", "4i", 0.1627, 0, 0.096], ["Se", "4i", 0.4189, 0, 0.2546]], "relaxed_in": "r²SCAN+rVV10", "starting_structure": "a calculated one, made by putting other elements into a structure from the Materials Project or the Crystallography Open Database and relaxing it with the learned potential PET-OMat"}, "ground_state": {"method": "r²SCAN+rVV10", "program": "dft", "energy_above_hull_meV_per_atom": 0, "magnetic_order": "none"}, "notes_on_the_results": {"notes": ["The bands have a gap of 1.51 eV, against a gap of 1.53 eV without spin–orbit coupling. r²SCAN puts empty f bands too low and filled ones too high, so these results would be unreliable if the narrow f bands of La lay near a band edge, which this calculation doesn't tell.", "Within 0.3 eV of their bottom, the conduction bands have minima at the zone-boundary point k = (1, 0, −0.5) (one valley) and at Γ (one valley, 0.14 eV higher). Here k is in the reciprocal axes of the conventional cell. Valleys with a barrier of under 15 meV between them count as one. Where two bands cross, the interpolation can make the crossing look like a valley.", "The sums count the calculated bands' states within 1.2 eV of the band edges, with BoltzTraP2's limit on the Fermi function's argument (fd._FD_XMAX) set to 60. For the second set, our script finds the mean squared velocity at each energy in bins of 0.005 meV, on up to eight randomly shifted k-meshes.", "BoltzTraP2 interpolated the bands from 834 k-points that symmetry leaves distinct, and misses further points near the edges by about 1 meV. The crystal's lattice planes lie up to 11.5 Å apart, so each k-point near a band edge was put on a line of 16 across the zone, at right angles to those planes. As a check, the sums were repeated with lines of half as many, and with a Fourier series that is smoother from one line to the next, each time with other random shifts. That changes the given tables of Seebeck coefficients and conductivities by 2% or less, with a coefficient's size taken as at least 86 μV/K and at most 500.", "The undoped values hang on the gap, and the coefficient above all on the assumption that electrons and holes have the same relaxation time. At 900 K they hold only for a perfect crystal, since a real one's defects can outnumber so few carriers. At 300 and 600 K so few carriers cross the gap that they aren't given.", "The values without an axis are for grains of all orientations side by side. In so low a symmetry the axes are the conductivity's principal ones, which are found anew at each doping and temperature. It can conduct under 5% as well along the third as it does at best, so the coefficient there is of little use."]}, "run_times": {"this_property": ["r²SCAN single point, 2 runs (14 atoms): 13 s (24 k-points) and 24 s (108 k-points) on 4 vCPUs (AMD EPYC).", "r²SCAN single point with band energies (14 atoms, 24 k-points, bands at 63 k-points): 12 s on 16 vCPUs (AMD EPYC).", "r²SCAN single point with band energies (14 atoms, 24 k-points, bands at 10 k-points): 13 s on 4 vCPUs (AMD EPYC).", "r²SCAN+SOC single point with band energies, 3 runs (14 atoms, 24 k-points): from 40 s (bands at 35 k-points) to 1.8 min (bands at 101 k-points) on 16 vCPUs, summing to 3.5 min.", "r²SCAN+SOC single point with band energies, 4 runs (14 atoms, 24 k-points): from 3.9 min (bands at 159 k-points) to 5.9 min (bands at 160 k-points) on 16 vCPUs (Intel Xeon), summing to 19 min.", "BoltzTraP2, band interpolation and Boltzmann transport, 3 runs (14 atoms, 12 bands): from 19 s (422 irreducible k-points) to 31 s (834 irreducible k-points) on 4 vCPUs (Intel Xeon), summing to 78 s.", "BoltzTraP2, band interpolation and search for valleys (14 atoms, 12 bands, 203 irreducible k-points): 2 s on 4 vCPUs (AMD EPYC).", "Together these used 6.2 vCPU-hours."]}}